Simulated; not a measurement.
{"formula": "Ca6Mg2O", "space_group": "Fm-3m", "property": "orbital make-up of the electronic states", "method": {"name": "r²SCAN, with Löwdin's projections of the states", "program": "our DFT code", "known_error": "In our tests on 61 crystals, our DFT code and VASP agreed within 0.05 eV on a centre and 1 point on a share nine times in ten, but another choice of orbitals often changes a share by 10 to 60% of itself, and typically moves a centre by 0.1 eV, or by 0.3 for an early metal's d and 0.7 for a metal's p."}, "notes": ["Our DFT code projects the states on free atoms' orbitals, made orthogonal by Löwdin's method, and our own script averages over energy, so counts and shares are approximate.", "A shell's centre is the mean energy of the middle 80% of its filled states, over all its element's atoms, and its marks are the means around their 10% and 90% points. Its count includes its share of the bonds, so a formally empty shell has one too.", "What a shell has below the lowest energy that is counted, as in the 2s bands of N, O and F, is left out, so its count can be short.", "Energies are from the Fermi level, and states are counted down to −12 eV. A shell may have gaps between its marks, so its centre is a mean and needn't be a level. Weight in a distant band can pull a mark far out, and the centre too.", "Densities of states are of both spins, and are converged to about 5%, except beside narrow peaks and in dips. Those at the Fermi level are averaged over about 0.1 eV, so beside a steep edge they take in its tail.", "The rest of the states lies in shells that aren't named, such as most elements' outer s, or in no orbital, as between the atoms. Most metals' empty p shells aren't projected on, so their neighbours' counts and shares take in part of that weight.", "The empty d shell of Ca is projected on for the shares, and not for the counts.", "The d shell of Ca is wide enough to take in part of the neighbours' states, so its weight at the Fermi level can be too high."], "structure": {"cell": {"a": 10.242}, "sites": [["Ca", "24e", 0.2403, 0, 0], ["Mg", "8c", 0.25, 0.25, 0.25], ["O", "4a", 0, 0, 0]], "relaxed_in": "r²SCAN", "starting_structure": "a calculated one from the Alexandria database"}, "values": {"filled_shells": {"O 2p": {"electrons_per_atom": 5.5, "centre_eV": -5.14, "lower_mark_eV": -5.2, "upper_mark_eV": -4.5}}, "states_at_the_fermi_level_per_eV_per_atom": 0.87, "mean_states_per_eV_per_atom_in_ranges_from_the_fermi_level": {"−1.5 to 0 eV": 0.58, "−0.3 to 0 eV": 0.72, "0 to 0.3 eV": 0.74, "0 to 1.5 eV": 0.78}, "shares_at_the_fermi_level_percent": {"Ca 3d": 68, "the rest": 32}, "states_at_the_fermi_level_per_eV_per_atom_of_its_element": {"Ca 3d": 0.88, "O 2p": 0.023}}, "ground_state": {"method": "r²SCAN", "program": "our DFT code", "energy_above_hull_meV_per_atom": 68, "magnetic_order": "none"}, "notes_on_the_results": {"notes": ["Within 1.5 eV of the Fermi level the density of states, per eV and atom and averaged over about 0.1 eV, is highest (1.32) at the upper end of that range. Within 1.5 eV of the Fermi level it is lowest (0.24) at +0.65 eV."]}, "run_times": {"this_property": ["Our DFT code, r²SCAN single point with density of states, 2 runs (9 atoms, 6×6×6 k-mesh, 11×11×11 k-mesh for the density of states): 18 s each on 4 vCPUs (AMD EPYC).", "Of these, the runs added for the analysis of the shells (methods run: r²SCAN) used 72 vCPU-seconds.", "Of these, the runs added for the analysis of the Fermi level (methods run: r²SCAN) used 72 vCPU-seconds.", "A calculation may also rest on runs that weren't added for it."]}}